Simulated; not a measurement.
{"formula": "CaAu2GeSe4", "space_group": "I222", "property": "lattice thermal conductivity", "of": {"temperature_K": 300}, "method": {"name": "harmonic phonons by finite displacements in r²SCAN+rVV10", "program": "Our DFT code for the forces and phonopy 4.13 for the interpolation, with our own scripts for the force constants and sums", "known_error": "In our tests of r²SCAN, 11 of 136 crystals with a measured structure had an imaginary mode, and in 7 crystals whose lowest mode was at 20i to 73i cm⁻¹, VASP's lay within 9 cm⁻¹ of it."}, "notes": ["Wavevectors q are in the reciprocal axes of the conventional cell.", "The values leave out spin–orbit coupling.", "The remaining notes are on the crystal's structure and ground state.", "The gap in r²SCAN+rVV10 is typically 20 to 30% too narrow, by our tests."], "caution": "Some of these results are doubtful; see the notes after them.", "structure": {"cell": {"a": 6.584, "b": 7.136, "c": 8.773}, "sites": [["Ca", "2a", 0, 0, 0], ["Au", "4h", 0.5, 0.2866, 0], ["Ge", "2d", 0, 0.5, 0], ["Se", "8k", 0.2004, 0.3049, 0.1622]], "relaxed_in": "r²SCAN+rVV10", "starting_structure": "a calculated one from the Alexandria database"}, "values": {"conductivity_W_per_m_K": null}, "ground_state": {"method": "r²SCAN+rVV10", "program": "our DFT code", "energy_above_hull_meV_per_atom": 68, "magnetic_order": "none"}, "notes_on_the_results": {"notes": ["No conductivity was calculated, since the Boltzmann equation needs every phonon to be real.", "There are imaginary modes at 4 of the 5 wavevectors that were calculated. The lowest calculated mode is 52i cm⁻¹ at the zone-boundary point q = (0, 0, 1). It has 53% of its kinetic energy on Se and 45% on Ca. Ca moves furthest. So the crystal would distort at 0 K, unless zero-point motion prevents it. Heat can make such a structure stable, which harmonic phonons can't show."]}, "run_times": {"this_property": ["Our DFT code, r²SCAN+rVV10 single point (8 atoms, 128 k-points): 19 s on 4 vCPUs (AMD EPYC).", "Our DFT code, r²SCAN+rVV10 single point, 57 runs: from 10 s (8 atoms, 128 k-points) to 22 s (16 atoms, 64 k-points) on 16 vCPUs, summing to 16 min.", "Our DFT code, r²SCAN DFPT permittivity and Born charges with their ground state (8 atoms, 5×5×5 k-mesh, further k-points of its own for the field's response): 35 s on 16 vCPUs (AMD EPYC).", "phonopy, phonon spectrum and thermal properties from given force constants (8 atoms): 3 s on 4 vCPUs (Intel Xeon).", "phonopy, phonon density of states from given force constants (8 atoms): 2 s on 4 vCPUs (Intel Xeon).", "Together these used 4.5 vCPU-hours."]}}